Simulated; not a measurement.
{"material": "amorphous Si₃N₄ on SiGe₃", "family": "amorphous insulators on silicon, germanium and other cubic channels", "design": {"channel": "SiGe3", "host": "Si", "guest": null, "share": 0.4, "nitrogen": 1}, "what": "band alignment of amorphous Si₃N₄ and SiGe₃(001), as the mean of 10 stacks", "method": "A stack is periodic, with two abrupt interfaces on SiGe₃(001), and has no native oxide, interlayer, hydrogen or fixed charge. The insulator has just enough extra anions to take the electrons of the faces' cut bonds. The channel is an unstrained, ordered cell of eight atoms, and not a random alloy. The insulator was melted and quenched between the faces by the learned potential PET-MAD, with every mass set to 25 u, under restraints that keep the channel whole, its back bonds free of anions, the anions apart and the film unpolarised. Then r²SCAN relaxed it for up to about eight steps at one k-point, with the channel's inner planes held, and lined up the two sides by the potentials at their atoms. The insulator's edges are medians over 4 cells of the glass alone, which PET-MAD quenched and r²SCAN relaxed. They are from PBE0 with 1/ε∞ of exact exchange, in one snapshot of PET-MAD's zero-point and 300 K vibrations. The channel's edges are HSE06's at r²SCAN's lattice, with the valence edge raised as spin–orbit coupling raises r²SCAN's. The code is our DFT code, but for the channel's lattice and spin–orbit shift and the glass's ε∞, which are VASP's. The optical permittivity is from r²SCAN in VASP.", "check_against_measurements": {"summary": "This method failed its check, against internal photoemission from one group on 12 channels and photoemission from seven groups on silicon. Between channels, a change in the insulator's conduction edge over the channel's valence edge was 0.68 eV off (root mean square), where 0.5 was allowed and predicting no change gives 0.70. A change of insulator was 0.69 eV off for electrons, against 0.64, and 0.87 for holes, against 0.92. Without silica, both were about twice as far off as predicting no change. Against internal photoemission, the conduction edges of insulators other than silica lay 0.5 eV too low on silicon, on average, and 0.5 eV too high on germanium. Barriers for holes were 0.7 eV too high on average, and Al₂O₃'s and HfO₂'s on silicon 0.9 to 2.3 eV too high. Nine of the alloy channels weren't compared, SiGe among them. The channel's gap, which the barrier for electrons subtracts, is unchecked, as are the density, the permittivity and the bonds.", "properties": {}}, "caveats": ["The potential feels no long-range field, and it sets where the ions near the interface end up, and so the interface's dipole. Melting eight pairs again in r²SCAN moved their mean barriers by up to 0.7 eV, and the standard errors leave that out.", "A stack has a gap if r²SCAN gives it over 0.3 eV at its one k-point. The others are averaged in, and the mean is unsound if they are the majority.", "By our own rule, a cell is partly crystallised if its cations' strongest Bragg peak is over half a perfect crystal's. Glassy ones have 0.15 to 0.4 of it, and some lie between.", "The hybrid's gaps of these glasses can miss those of real films by about 2 eV either way. Silica's is 9.9 eV against a measured 8.9 (Afanas'ev and Stesmans, 2000)."], "percent_of_stacks_with_a_gap": 0.0, "channel_gap_ev": 0.817, "values": {"electron_barrier_ev": null, "hole_barrier_ev": null, "insulator_gap_ev": 4.655, "density_g_cm3": 2.773, "optical_permittivity": 3.871}, "standard_errors_of_sampling": {"electron_barrier_ev": 0.148, "hole_barrier_ev": 0.106, "insulator_gap_ev": 0.161, "density_g_cm3": 0.028, "optical_permittivity": 0.023}, "standard_deviation_between_stacks_ev": 0.202, "with_the_glass_edges_from": {"r2scan": {"electron_barrier_ev": null, "hole_barrier_ev": null}, "hse06": {"electron_barrier_ev": null, "hole_barrier_ev": null}, "dielectric_dependent_pbe0_at_rest": {"electron_barrier_ev": null, "hole_barrier_ev": null}}, "partly_crystallised_but_counted_with_the_rest": {"stacks": "0 of 10", "cells_of_the_glass": "0 of 4"}, "definitions": "The barrier for holes is the channel's valence edge less the insulator's, and that for electrons is the insulator's conduction edge less the channel's. By our own rule, the glass's valence edge passes over one filled level for every 20 anions, which in oxides usually puts it 0.2 to 0.7 eV under the highest, and with nitrogen can put it further. Its conduction edge passes over up to as many empty levels that are spread over fewer than ten atoms.", "notes_on_the_results": {"why_null": "Most of this design's stacks have no gap, so charge can cross their interfaces and pin the line-up. The mean barriers are left null, as are those of each stack with no gap."}, "run_times": ["r²SCAN and HSE06 on the channel's crystal in our DFT code (8 atoms): 227 s on 16 vCPUs (AMD EPYC).", "melt, quench and vibrations of the glass with PET-MAD, 6 runs (133 atoms): 1,193 to 2,616 s each on 4 vCPUs (AMD EPYC, Intel Xeon).", "r²SCAN relaxation of the glass in our DFT code, 4 runs (133 atoms): 79 to 290 s each on 16 vCPUs (AMD EPYC, Intel Xeon).", "levels of the glass in our DFT code, once with HSE06 and twice with dielectric-dependent PBE0, 4 runs (133 atoms): 159 to 554 s each on 16 vCPUs (AMD EPYC).", "r²SCAN relaxation of the glass in our DFT code, with no result, 2 runs: 426 to 489 s each on 16 vCPUs (AMD EPYC, Intel Xeon).", "melt and quench of the insulator on the channel with PET-MAD, 10 runs (262 atoms): 1,150 to 2,037 s each on 16 vCPUs (AMD EPYC).", "r²SCAN relaxation of the stack in our DFT code, 10 runs (262 atoms): 220 to 588 s each on 16 vCPUs (Intel Xeon)."]}